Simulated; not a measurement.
{"formula": "Y2Rh2CuSi3", "space_group": "Amm2", "property": "electron–phonon coupling and superconductivity", "method": {"name": "Harmonic phonons and their coupling to the electrons by linear response in r²SCAN, without spin–orbit coupling, and then the isotropic Eliashberg equations, with an assumed μ* of 0.13, the conventional value (arXiv:cond-mat/9604124), which we take at the phonons' root mean square energy", "program": "dft", "known_error": "In our tests on 39 superconductors it gave 0.3 to 5.5 times the measured transition temperature, and typically 1.3 times, on 20 its λ was typically 1.5 times the value inferred from experiment, and a few metals that hardly superconduct, or don't, got transitions of up to 12 K."}, "notes": ["The mesh of phonons stands for a supercell 12 Å wide. The electrons' smearing of 0.4 eV, with which the phonons were calculated, can hide a weak charge-density wave. For the sums over the Fermi surface, the phonons and their coupling were interpolated onto a much denser mesh.", "A transition temperature of zero means that none was found down to 0.1 K."], "caution": "Some of these results are doubtful; see the notes after them.", "structure": {"cell": {"a": 4.041, "b": 4.026, "c": 16.835}, "sites": [["Y", "2a", 0, 0, 0], ["Y", "2b", 0.5, 0, 0.2058], ["Rh", "2a", 0, 0, 0.3529], ["Rh", "2b", 0.5, 0, 0.8522], ["Cu", "2a", 0, 0, 0.6365], ["Si", "2a", 0, 0, 0.7755], ["Si", "2b", 0.5, 0, 0.4284], ["Si", "2b", 0.5, 0, 0.5709]], "relaxed_in": "r²SCAN", "starting_structure": "a guess, made by putting other elements into another crystal's structure, and relaxing or resizing it with learned potentials"}, "values": {"electron_phonon_coupling_lambda": 0.31, "lambda_by_the_element_that_moves": {"Y": 0.11, "Rh": 0.06, "Cu": 0.05, "Si": 0.09}, "three_lowest_branches_share_of_lambda_percent": 25, "most_strongly_coupled_share_of_the_zone_that_gives_half_of_lambda_percent": 41, "superconducting_temperature_K": 0.0, "superconducting_temperature_at_other_mu_star_K": {"0.10": 0.15, "0.16": 0}, "superconducting_temperature_anisotropic_K": 0.0, "sommerfeld_coefficient_with_phonon_enhancement_mJ_per_K2_per_mol_of_formula_units": 9.6, "states_of_both_spins_at_fermi_level_per_eV_per_atom": 0.39, "plasma_energy_eV": 3.9, "root_mean_square_fermi_speed_1e6_m_per_s": 0.5, "coupling_weighted_logarithmic_mean_phonon_energy_meV": 20, "coupling_weighted_root_mean_square_phonon_energy_meV": 26, "lambda_times_mean_square_phonon_energy_meV2": 210, "phonon_energy_below_which_half_of_lambda_lies_meV": 17, "highest_phonon_energy_meV": 53}, "ground_state": {"method": "r²SCAN", "program": "dft", "energy_above_hull_meV_per_atom": 0, "magnetic_order": "none"}, "notes_on_the_results": {"notes": ["With an eighth of the points on the mesh for the Fermi surface, λ comes out within 1%. The full mesh's density of states is within 3% of the converged one. The phonons' own mesh wasn't refined. The phonons were calculated directly at none of the wavevectors that would double the primitive cell, so an instability there could be missed."]}, "run_times": {"this_property": ["r²SCAN single point, 2 runs (8 atoms): 11 s (72 k-points) and 38 s (576 k-points) on 4 vCPUs (Intel Xeon).", "r²SCAN relaxation (8 atoms, 270 k-points, 3 steps): 4 s on 16 vCPUs (AMD EPYC).", "r²SCAN DFPT electron–phonon coupling with its ground state, Boltzmann resistivity and Eliashberg equations (8 atoms, 405 k-points, 15-point q-mesh, 7,680-point fine k- and q-mesh): 22 min on 60 vCPUs (Intel Xeon).", "Together these used 22 vCPU-hours."]}}